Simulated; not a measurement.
{"material": "GaN with Sc on 16.7% of the cation sites, with the dopants confined to every second basal plane, stress-free", "series": ["GaN with 8 Sc on cation sites, in a cell of 48 formula units, stress-free: the dopants' arrangement changes", "GaN with n Sc on cation sites, in a cell of 48 formula units, with the dopants confined to every second basal plane, stress-free: the number n changes"], "method": "Plane-wave PAW DFT in our DFT code, with static nuclei, in a neutral periodic cell of 48 formula units, Ga40Sc8N48. Structures were searched with the learned potential PET-MAD, which also proposed the steps, and relaxed on r²SCAN+rVV10's forces at the k-point (¼, ¼, ¼). Values in r²SCAN, PBEsol and LDA are each relaxed again in that functional, on its own lattice, and HSE06's are single points on the r²SCAN+rVV10 structures. Energies, gaps and charges are taken on four k-points that include Γ, after a search for lower electronic states, which also tries spin in the main method, and in the others if the gap is narrow. A gap is between the last filled and the first empty level there, a defect's included. The smooth cutoff is centred at 570 eV, or 510 eV in HSE06. The cell's size and c/a are free, and it keeps its hexagonal or cubic shape. Coordinations are Hoppe's effective ones, with their weighted bond lengths. The layered structure is the wurtzite's own cell, relaxed with each column's mean buckling held at zero, so it needn't be a minimum. Rock salt and zinc blende have a quasi-random arrangement of their own. Two cells' levels are lined up by the mean electrostatic potential at their N atoms. There is no vibrational, surface or interface energy.", "known_errors": ["The checks against measurements give mean differences, for r²SCAN+rVV10 unless another method is named. Our marks were set beforehand. A value's is in brackets, and changes between compositions or stresses have to be within 50% of their size, with 80% going the right way.", "The lattice constant a, against AlScN and GaScN films: 0.8% off on 13 values (mark 1%); the changes are 31% off; 9 of 9 go the right way. This met our marks.", "The ratio c/a, against AlScN, AlBN, GaScN and ZnMgO films: 0.9% off on 20 values (mark 1.5%); the changes are 33% off; 12 of 12 go the right way. This met our marks.", "The HSE06 gap, against AlScN, AlBN, AlYN and ZnMgO films: 12% off on 13 values (mark 10%); the changes are 39% off; 7 of 8 go the right way. This missed our marks.", "The dopant's share past which rock salt is lower than wurtzite, against where it first appears in films: 33% off on 4 values (mark 25%). This missed our marks. It's 49% against 35 to 40% in AlScN, 37% against 58% in ZnMgO, and 19% against 30% in AlCrN.", "Other dopants weren't checked, nor the effects of vacancies or strain.", "VASP's r²SCAN+rVV10 differs by 1% on 7 energies (of 339 meV per formula unit on average).", "In undoped crystals, on 33 energies (of 350 meV per formula unit on average), the differences from the RPA are 3% for r²SCAN+rVV10, 5% for r²SCAN, 9% for PBEsol, 6% for LDA and 4% for HSE06.", "A doped cell's stress-free phases are searched twice, the second time harder. So a lower form may remain.", "Another quasi-random arrangement of the dopants changed 36 energies between phases by 5% on average, and 27 meV per formula unit at most."], "energy_over_the_wurtzite_phase_meV_per_formula_unit": {"layered hexagonal (held flat)": {"r²SCAN+rVV10": 344.5, "r²SCAN": 354.5, "PBEsol": 324.3, "LDA": 332.7, "HSE06": 350.6, "methods_agree_on_the_sign": "yes"}, "rock salt": {"r²SCAN+rVV10": 593.4, "r²SCAN": 649.8, "PBEsol": 566.4, "LDA": 570.0, "HSE06": 658.9, "methods_agree_on_the_sign": "yes"}, "zinc blende": {"r²SCAN+rVV10": 27.8, "r²SCAN": 28.1, "PBEsol": 25.1, "LDA": 24.3, "HSE06": 33.3, "methods_agree_on_the_sign": "yes"}}, "lowest_of_these": {"r²SCAN+rVV10": "wurtzite", "r²SCAN": "wurtzite", "PBEsol": "wurtzite", "LDA": "wurtzite", "HSE06": "wurtzite"}, "changes": {"from": "GaN with Sc on 16.7% of the cation sites, stress-free", "the wurtzite phase's own energy, in meV per formula unit": {"r²SCAN+rVV10": 6.4, "r²SCAN": 6.2, "PBEsol": 5.1, "LDA": 5.3, "HSE06": 6.2, "methods_agree_on_the_sign": "yes"}, "the layered hexagonal (held flat) phase's energy over the wurtzite phase's, in meV per formula unit": {"r²SCAN+rVV10": 8.6, "r²SCAN": 9.2, "PBEsol": 9.0, "LDA": 9.2, "HSE06": 8.6, "methods_agree_on_the_sign": "yes"}, "the rock salt phase's energy over the wurtzite phase's, in meV per formula unit": {"r²SCAN+rVV10": -6.4, "r²SCAN": -6.3, "PBEsol": -5.1, "LDA": -5.3, "HSE06": -6.2, "methods_agree_on_the_sign": "yes"}, "the zinc blende phase's energy over the wurtzite phase's, in meV per formula unit": {"r²SCAN+rVV10": -6.5, "r²SCAN": -6.3, "PBEsol": -5.1, "LDA": -5.3, "HSE06": -6.2, "methods_agree_on_the_sign": "yes"}, "the wurtzite phase's gap, in eV": {"r²SCAN+rVV10": -0.05, "r²SCAN": -0.05, "PBEsol": -0.05, "LDA": -0.05, "HSE06": -0.05, "methods_agree_on_the_sign": "yes"}, "the wurtzite phase's last filled and first empty levels, in eV": {"HSE06": [-0.04, -0.09]}}, "phases": {"wurtzite": {"search": "PET-MAD relaxed 51 starts, of which 51 kept this phase, and r²SCAN+rVV10 refined 2.", "r²SCAN+rVV10": {"a_A": 3.234, "c_A": 5.204, "c_over_a": 1.609, "mean_u": 0.3799, "least_and_most_buckling_of_a_column_A": [0.48, 0.67], "volume_per_cation_site_A3": 23.56, "by_element": {"Ga": {"coordination": 4.0, "bond_A": 1.953, "bader_charge_e": 1.65}, "Sc": {"coordination": 4.0, "bond_A": 2.061, "bader_charge_e": 1.89}, "N": {"coordination": 3.9, "bond_A": 1.967, "bader_charge_e": -1.69}}}, "r²SCAN": {"a_A": 3.241, "c_A": 5.216}, "PBEsol": {"a_A": 3.237, "c_A": 5.211}, "LDA": {"a_A": 3.207, "c_A": 5.165}, "gap_eV": {"r²SCAN+rVV10": 2.66, "r²SCAN": 2.66, "PBEsol": 2.21, "LDA": 2.44, "HSE06": 3.51}}, "layered hexagonal (held flat)": {"r²SCAN+rVV10": {"a_A": 3.383, "c_A": 4.585, "c_over_a": 1.355, "mean_u": 0.5, "least_and_most_buckling_of_a_column_A": [0.0, 0.0], "volume_per_cation_site_A3": 22.72, "by_element": {"Ga": {"coordination": 3.9, "bond_A": 1.98, "bader_charge_e": 1.69}, "Sc": {"coordination": 4.5, "bond_A": 2.095, "bader_charge_e": 1.9}, "N": {"coordination": 3.9, "bond_A": 1.997, "bader_charge_e": -1.73}}}, "r²SCAN": {"a_A": 3.386, "c_A": 4.613}, "PBEsol": {"a_A": 3.387, "c_A": 4.59}, "LDA": {"a_A": 3.358, "c_A": 4.543}, "gap_eV": {"r²SCAN+rVV10": 1.65, "r²SCAN": 1.62, "PBEsol": 1.18, "LDA": 1.4, "HSE06": 2.45}, "last_filled_and_first_empty_levels'_shifts_from_the_wurtzite_phase_eV": {"HSE06": [0.77, -0.29]}}, "rock salt": {"search": "PET-MAD relaxed 51 starts, of which 51 kept this phase, and r²SCAN+rVV10 refined 2.", "r²SCAN+rVV10": {"a_A": 4.263, "volume_per_cation_site_A3": 19.37, "by_element": {"Ga": {"coordination": 5.9, "bond_A": 2.117, "bader_charge_e": 1.73}, "Sc": {"coordination": 6.0, "bond_A": 2.187, "bader_charge_e": 1.93}, "N": {"coordination": 5.9, "bond_A": 2.127, "bader_charge_e": -1.76}}}, "r²SCAN": {"a_A": 4.272}, "PBEsol": {"a_A": 4.269}, "LDA": {"a_A": 4.231}, "gap_eV": {"r²SCAN+rVV10": 1.79, "r²SCAN": 1.76, "PBEsol": 1.22, "LDA": 1.28, "HSE06": 2.52}, "last_filled_and_first_empty_levels'_shifts_from_the_wurtzite_phase_eV": {"HSE06": [0.54, -0.45]}}, "zinc blende": {"search": "PET-MAD relaxed 51 starts, of which 51 kept this phase, and r²SCAN+rVV10 refined 2.", "r²SCAN+rVV10": {"a_A": 4.552, "volume_per_cation_site_A3": 23.58, "by_element": {"Ga": {"coordination": 4.0, "bond_A": 1.953, "bader_charge_e": 1.64}, "Sc": {"coordination": 4.0, "bond_A": 2.065, "bader_charge_e": 1.88}, "N": {"coordination": 3.9, "bond_A": 1.967, "bader_charge_e": -1.68}}}, "r²SCAN": {"a_A": 4.562}, "PBEsol": {"a_A": 4.556}, "LDA": {"a_A": 4.515}, "gap_eV": {"r²SCAN+rVV10": 2.64, "r²SCAN": 2.63, "PBEsol": 2.19, "LDA": 2.41, "HSE06": 3.48}, "last_filled_and_first_empty_levels'_shifts_from_the_wurtzite_phase_eV": {"HSE06": [-0.04, -0.08]}}}, "r²SCAN+rVV10_structure_of_the_wurtzite_phase": {"cell_A": [[9.702, 0.0, 0.0], [0.0, 11.203, 0.0], [0.0, 0.0, 10.407]], "fractional_positions": {"Ga": "0.9988 0.0063 0.9997; 0.1636 0.2522 0.9999; 0.9989 0.1675 0.2503; 0.1630 0.4154 0.2485; 0.9957 0.0043 0.5010; 0.1610 0.2525 0.4999; 0.9992 0.1684 0.7506; 0.1657 0.4165 0.7522; 0.9988 0.4944 0.9999; 0.9962 0.6633 0.2538; 0.1628 0.9189 0.2522; 0.9937 0.4954 0.5002; 0.9990 0.6625 0.7483; 0.1640 0.9189 0.7508; 0.3332 0.1715 0.2539; 0.5042 0.4161 0.2510; 0.5047 0.2520 0.5013; 0.3308 0.1694 0.7479; 0.5007 0.4196 0.7502; 0.3336 0.4997 0.0011; 0.5014 0.7444 0.9997; 0.3365 0.6673 0.2499; 0.5045 0.9145 0.2535; 0.5059 0.7485 0.5006; 0.3356 0.6651 0.7525; 0.5004 0.9136 0.7491; 0.8348 0.2523 0.0004; 0.6675 0.1661 0.2551; 0.8326 0.4158 0.2502; 0.6704 0.9983 0.5020; 0.8326 0.2500 0.5000; 0.6692 0.1681 0.7466; 0.8329 0.4158 0.7507; 0.6674 0.5008 0.9994; 0.6670 0.6658 0.2531; 0.8344 0.9168 0.2554; 0.6714 0.4990 0.5003; 0.8309 0.7486 0.5009; 0.6653 0.6648 0.7485; 0.8364 0.9174 0.7469", "Sc": "0.1650 0.7471 0.9978; 0.1632 0.7503 0.4964; 0.3311 0.0012 0.9995; 0.5006 0.2554 0.9967; 0.3358 0.0043 0.4939; 0.3351 0.4962 0.4947; 0.6711 0.0004 0.9963; 0.8335 0.7473 0.9974", "N": "0.9981 0.0017 0.1888; 0.1656 0.2494 0.1885; 0.9970 0.1678 0.4384; 0.1542 0.4141 0.4349; 0.0000 0.0031 0.6882; 0.1643 0.2514 0.6882; 0.9990 0.1712 0.9392; 0.1667 0.4166 0.9410; 0.9981 0.4988 0.1880; 0.1649 0.7494 0.2013; 0.9884 0.6585 0.4402; 0.1559 0.9244 0.4377; 0.9991 0.4970 0.6884; 0.1670 0.7499 0.6992; 0.9989 0.6530 0.9336; 0.1563 0.9213 0.9371; 0.3349 0.0010 0.2042; 0.5020 0.2494 0.1966; 0.3328 0.1822 0.4407; 0.5139 0.4131 0.4372; 0.3337 0.0005 0.6963; 0.5005 0.2516 0.6911; 0.3247 0.1736 0.9339; 0.5007 0.4275 0.9366; 0.3336 0.4984 0.1926; 0.5023 0.7493 0.1885; 0.3433 0.6707 0.4356; 0.5121 0.9113 0.4401; 0.3319 0.4993 0.6944; 0.5003 0.7481 0.6882; 0.3404 0.6617 0.9396; 0.5005 0.9064 0.9355; 0.6688 0.0002 0.1973; 0.8324 0.2499 0.1896; 0.6678 0.1642 0.4435; 0.8315 0.4135 0.4379; 0.6671 0.9997 0.6913; 0.8345 0.2509 0.6876; 0.6751 0.1727 0.9322; 0.8322 0.4159 0.9391; 0.6681 0.5007 0.1883; 0.8329 0.7506 0.1979; 0.6682 0.6640 0.4409; 0.8349 0.9157 0.4434; 0.6683 0.4993 0.6883; 0.8330 0.7494 0.6905; 0.6605 0.6614 0.9346; 0.8446 0.9194 0.9322"}}, "run_times": ["one phase's search with PET-MAD, and its r²SCAN+rVV10 relaxations in our DFT code, 4 runs (96 atoms): 130 to 187 s each on 8 vCPUs (AMD EPYC).", "one phase's search with PET-MAD, and its r²SCAN+rVV10 relaxations in our DFT code, 2 runs (96 atoms): 106 to 146 s each on 4 vCPUs (AMD EPYC).", "one route's r²SCAN+rVV10 relaxations and elastic bands in our DFT code, with starts and steps from PET-MAD (96 atoms): 2,950 s on 8 vCPUs (Intel Xeon).", "r²SCAN+rVV10 single points in our DFT code, with a search for lower electronic states and Bader charges (96 atoms): 1,397 s on 8 vCPUs (Intel Xeon).", "the phases, bands and saddle relaxed again in r²SCAN, in our DFT code, with steps from PET-MAD (96 atoms): 1,266 s on 8 vCPUs (Intel Xeon).", "r²SCAN single points in our DFT code, with a search for lower electronic states (96 atoms): 512 s on 8 vCPUs (Intel Xeon).", "the phases, bands and saddle relaxed again in PBEsol, in our DFT code, with steps from PET-MAD (96 atoms): 996 s on 8 vCPUs (Intel Xeon).", "PBEsol single points in our DFT code, with a search for lower electronic states (96 atoms): 141 s on 8 vCPUs (Intel Xeon).", "the phases, bands and saddle relaxed again in LDA, in our DFT code, with steps from PET-MAD (96 atoms): 547 s on 8 vCPUs (Intel Xeon).", "LDA single points in our DFT code, with a search for lower electronic states (96 atoms): 125 s on 8 vCPUs (Intel Xeon).", "HSE06 single points in our DFT code, with a search for lower electronic states (96 atoms): 1,783 s on 16 vCPUs (Intel Xeon)."]}